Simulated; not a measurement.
{"series": "Ions by the loss of O from IrO2Brₙ, in the gas", "what_changes": "the number of Br ligands, n", "about": "These values are gathered from the members' own records, and the series may have further members that aren't given here. A pair of members is compared in the methods that have both. The methods disagree on it if two put it in opposite orders, each by more than any stated margin, and it's otherwise too close to tell if one is within that margin. Signs are counted likewise. A percentage is null where the mean size is within the margin. Agreement between methods doesn't show that they're right.", "quantities": [{"quantity": "the threshold at 0 K of dissociative attachment, with the electron on what is lost, in eV", "methods_and_checks": ["A threshold is the least energy that an electron has to bring for the parts at rest, with no barrier or resonance calculated, and a negative one means that the step gives out energy. Single points in PySCF, in a triple-zeta basis with diffuse functions (quadruple zeta for CCSD(T)), on ωB97X-D3(BJ) structures, with a shared spin–orbit shift and, unless the value is vertical, zero-point energy. A member may never have been made. Each ion has the lowest form that any start reached. Other isomers weren't searched for, and may lie lower. Thresholds of attachment aren't checked against measurements."], "members": [{"member": "e⁻ + IrO2 → IrO + O⁻", "note": "The methods disagree on the spin of IrO: the doublet is lower in r²SCAN-D4, by up to 0.04 eV. The relaxed IrO is taken as the quartet in every method. ωB97M-V is 0.58 eV from CCSD(T) for this value, so the main value is unsure. Its own record has more doubts.", "ωB97M-V": 3.76, "PBE0-D3(BJ)": 3.91, "r²SCAN-D4": 4.29, "B2GP-PLYP-D3(BJ)": 4.4, "CCSD(T)": 4.34}, {"member": "e⁻ + IrO2Br → IrOBr + O⁻", "note": "ωB97M-V is 0.38 eV from CCSD(T) for this value, so the main value is unsure. In the reference determinant of CCSD(T), IrOBr is a mixture of spins (⟨S²⟩ is 0.41, against 0.00 for a pure singlet), which makes CCSD(T) less sure.", "ωB97M-V": 3.24, "PBE0-D3(BJ)": 3.53, "r²SCAN-D4": 3.85, "B2GP-PLYP-D3(BJ)": 3.84, "CCSD(T)": 3.62}, {"member": "e⁻ + IrO2Br2 → IrOBr2 + O⁻", "note": "ωB97M-V is 0.36 eV from CCSD(T) for this value, so the main value is unsure. In the reference determinant of B2GP-PLYP-D3(BJ), IrO2Br2 is a mixture of spins (⟨S²⟩ is 0.98, against 0.75 for a pure doublet), which makes B2GP-PLYP-D3(BJ) less sure.", "ωB97M-V": 1.54, "PBE0-D3(BJ)": 1.83, "r²SCAN-D4": 2.24, "B2GP-PLYP-D3(BJ)": 1.8, "CCSD(T)": 1.9}], "agreement": {"margin": 0.05, "all methods": {"on_each_member's_sign": {"agree": 3, "disagree": 0}, "on_each_pair's_order": {"agree": 3, "disagree": 0}}, "PBE0-D3(BJ) against ωB97M-V": {"on_each_member's_sign": {"agree": 3, "disagree": 0}, "on_each_pair's_order": {"agree": 3, "disagree": 0}, "mean_difference": 0.243, "mean_absolute_difference_as_percent_of_the_mean_size": 8.5, "mean_absolute_difference_in_changes_between_members_as_percent_of_their_mean_size": 6.3}, "r²SCAN-D4 against ωB97M-V": {"on_each_member's_sign": {"agree": 3, "disagree": 0}, "on_each_pair's_order": {"agree": 3, "disagree": 0}, "mean_difference": 0.613, "mean_absolute_difference_as_percent_of_the_mean_size": 21.5, "mean_absolute_difference_in_changes_between_members_as_percent_of_their_mean_size": 7.7}, "B2GP-PLYP-D3(BJ) against ωB97M-V": {"on_each_member's_sign": {"agree": 3, "disagree": 0}, "on_each_pair's_order": {"agree": 3, "disagree": 0}, "mean_difference": 0.5, "mean_absolute_difference_as_percent_of_the_mean_size": 17.6, "mean_absolute_difference_in_changes_between_members_as_percent_of_their_mean_size": 17.1}, "CCSD(T) against ωB97M-V": {"on_each_member's_sign": {"agree": 3, "disagree": 0}, "on_each_pair's_order": {"agree": 3, "disagree": 0}, "mean_difference": 0.44, "mean_absolute_difference_as_percent_of_the_mean_size": 15.5, "mean_absolute_difference_in_changes_between_members_as_percent_of_their_mean_size": 9.9}}}, {"quantity": "the threshold at 0 K of dissociative ionisation, in eV", "methods_and_checks": ["A threshold is the least energy that an electron has to bring for the parts at rest, with no barrier or resonance calculated, and a negative one means that the step gives out energy. Single points in PySCF, in a triple-zeta basis with diffuse functions (quadruple zeta for CCSD(T)), on ωB97X-D3(BJ) structures, with a shared spin–orbit shift and, unless the value is vertical, zero-point energy. A member may never have been made. Each ion has the lowest form that any start reached. Other isomers weren't searched for, and may lie lower. The check that follows covers only the members that are marked as within it. On 16 measured thresholds of dissociative ionisation (of halomethanes, three hydrides and three carbonyls), ωB97M-V is off by a mean of 0.25 eV (2.1%), which passes the limit of 3% that was set beforehand, as do its trends."], "members": [{"member": "e⁻ + IrO2 → IrO⁺ + O + 2 e⁻", "note": "ωB97M-V is 0.40 eV from CCSD(T) for this value, so the main value is unsure. CCSD(T) is unsure, since its triples move it by 1.09 eV for this value. Its own record has more doubts.", "ωB97M-V": 14.59, "PBE0-D3(BJ)": 14.55, "r²SCAN-D4": 14.92, "B2GP-PLYP-D3(BJ)": 15.24, "CCSD(T)": 15.0}, {"member": "e⁻ + IrO2Br → IrOBr⁺ + O + 2 e⁻", "note": "CCSD(T) is unsure, since its triples move it by 0.69 eV for this value. In the reference determinant of CCSD(T), IrOBr⁺ is a mixture of spins (⟨S²⟩ is 0.95, against 0.75 for a pure doublet), which makes CCSD(T) and B2GP-PLYP-D3(BJ) less sure.", "ωB97M-V": 14.53, "PBE0-D3(BJ)": 14.58, "r²SCAN-D4": 14.97, "B2GP-PLYP-D3(BJ)": 15.14, "CCSD(T)": 14.87}, {"member": "e⁻ + IrO2Br2 → IrOBr2⁺ + O + 2 e⁻", "note": "In the reference determinant of B2GP-PLYP-D3(BJ), IrO2Br2 is a mixture of spins (⟨S²⟩ is 0.98, against 0.75 for a pure doublet), which makes B2GP-PLYP-D3(BJ) less sure.", "ωB97M-V": 12.5, "PBE0-D3(BJ)": 12.49, "r²SCAN-D4": 12.8, "B2GP-PLYP-D3(BJ)": 12.22, "CCSD(T)": 12.49}], "agreement": {"margin": 0.05, "all methods": {"on_each_member's_sign": {"agree": 3, "disagree": 0}, "on_each_pair's_order": {"agree": 2, "disagree": 0, "too_close_to_tell": 1}}, "PBE0-D3(BJ) against ωB97M-V": {"on_each_member's_sign": {"agree": 3, "disagree": 0}, "on_each_pair's_order": {"agree": 2, "disagree": 0, "too_close_to_tell": 1}, "mean_difference": 0.0, "mean_absolute_difference_as_percent_of_the_mean_size": 0.2, "mean_absolute_difference_in_changes_between_members_as_percent_of_their_mean_size": 4.3}, "r²SCAN-D4 against ωB97M-V": {"on_each_member's_sign": {"agree": 3, "disagree": 0}, "on_each_pair's_order": {"agree": 2, "disagree": 0, "too_close_to_tell": 1}, "mean_difference": 0.357, "mean_absolute_difference_as_percent_of_the_mean_size": 2.6, "mean_absolute_difference_in_changes_between_members_as_percent_of_their_mean_size": 6.7}, "B2GP-PLYP-D3(BJ) against ωB97M-V": {"on_each_member's_sign": {"agree": 3, "disagree": 0}, "on_each_pair's_order": {"agree": 3, "disagree": 0}, "mean_difference": 0.327, "mean_absolute_difference_as_percent_of_the_mean_size": 3.7, "mean_absolute_difference_in_changes_between_members_as_percent_of_their_mean_size": 44.5}, "CCSD(T) against ωB97M-V": {"on_each_member's_sign": {"agree": 3, "disagree": 0}, "on_each_pair's_order": {"agree": 3, "disagree": 0}, "mean_difference": 0.247, "mean_absolute_difference_as_percent_of_the_mean_size": 1.8, "mean_absolute_difference_in_changes_between_members_as_percent_of_their_mean_size": 20.1}}}, {"quantity": "the threshold at 0 K of dissociative attachment, with the electron on what remains, in eV", "methods_and_checks": ["A threshold is the least energy that an electron has to bring for the parts at rest, with no barrier or resonance calculated, and a negative one means that the step gives out energy. Single points in PySCF, in a triple-zeta basis with diffuse functions (quadruple zeta for CCSD(T)), on ωB97X-D3(BJ) structures, with a shared spin–orbit shift and, unless the value is vertical, zero-point energy. A member may never have been made. Each ion has the lowest form that any start reached. Other isomers weren't searched for, and may lie lower. Thresholds of attachment aren't checked against measurements."], "members": [{"member": "e⁻ + IrO2 → IrO⁻ + O", "note": "CCSD(T) is unsure, since its triples move it by 0.69 eV for this value.", "ωB97M-V": 3.34, "PBE0-D3(BJ)": 3.31, "r²SCAN-D4": 3.56, "B2GP-PLYP-D3(BJ)": 3.76, "CCSD(T)": 3.54}, {"member": "e⁻ + IrO2Br → IrOBr⁻ + O", "note": "ωB97M-V is 0.40 eV from CCSD(T) for this value, so the main value is unsure. CCSD(T) is unsure, since its triples move it by 0.84 eV for this value. Its own record has more doubts.", "ωB97M-V": 1.98, "PBE0-D3(BJ)": 2.22, "r²SCAN-D4": 2.74, "B2GP-PLYP-D3(BJ)": 2.79, "CCSD(T)": 2.38}, {"member": "e⁻ + IrO2Br2 → IrOBr2⁻ + O", "note": "ωB97M-V is 0.39 eV from CCSD(T) for this value, so the main value is unsure. CCSD(T) is unsure, since its triples move it by 0.87 eV for this value. Its own record has more doubts.", "ωB97M-V": 0.06, "PBE0-D3(BJ)": 0.41, "r²SCAN-D4": 1.05, "B2GP-PLYP-D3(BJ)": 0.46, "CCSD(T)": 0.45}], "agreement": {"margin": 0.05, "all methods": {"on_each_member's_sign": {"agree": 3, "disagree": 0}, "on_each_pair's_order": {"agree": 3, "disagree": 0}}, "PBE0-D3(BJ) against ωB97M-V": {"on_each_member's_sign": {"agree": 3, "disagree": 0}, "on_each_pair's_order": {"agree": 3, "disagree": 0}, "mean_difference": 0.187, "mean_absolute_difference_as_percent_of_the_mean_size": 11.5, "mean_absolute_difference_in_changes_between_members_as_percent_of_their_mean_size": 11.6}, "r²SCAN-D4 against ωB97M-V": {"on_each_member's_sign": {"agree": 3, "disagree": 0}, "on_each_pair's_order": {"agree": 3, "disagree": 0}, "mean_difference": 0.657, "mean_absolute_difference_as_percent_of_the_mean_size": 36.6, "mean_absolute_difference_in_changes_between_members_as_percent_of_their_mean_size": 23.5}, "B2GP-PLYP-D3(BJ) against ωB97M-V": {"on_each_member's_sign": {"agree": 3, "disagree": 0}, "on_each_pair's_order": {"agree": 3, "disagree": 0}, "mean_difference": 0.543, "mean_absolute_difference_as_percent_of_the_mean_size": 30.3, "mean_absolute_difference_in_changes_between_members_as_percent_of_their_mean_size": 12.5}, "CCSD(T) against ωB97M-V": {"on_each_member's_sign": {"agree": 3, "disagree": 0}, "on_each_pair's_order": {"agree": 3, "disagree": 0}, "mean_difference": 0.33, "mean_absolute_difference_as_percent_of_the_mean_size": 18.4, "mean_absolute_difference_in_changes_between_members_as_percent_of_their_mean_size": 6.1}}}]}